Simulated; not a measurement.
{"formula": "ScHfSe3", "space_group": "C2/m", "property": "Bader charges", "method": {"name": "r²SCAN, with Bader's analysis of the density", "program": "our DFT code", "known_error": "In our tests on over 100 crystals, our DFT code's and VASP's mean charges of an element differed by 0.01 e in the median, and by about 0.3 e at most, in perchlorates, where our DFT code's match a calculation with all the electrons."}, "notes": ["A Bader charge is not an oxidation state: in a salt it's usually smaller, and in an alloy it also counts how the atoms share the space.", "Our own script averages the atoms' charges, and gives any maximum of the density on a bond between two like atoms of a non-metal or metalloid to those atoms.", "Electrons between the atoms, as in an electride, count as an atom's unless the density has a maximum there.", "The values leave out spin–orbit coupling."], "structure": {"cell": {"a": 6.565, "b": 11.492, "c": 6.573, "beta": 109.62}, "sites": [["Sc", "4g", 0, 0.1636, 0], ["Hf", "4h", 0, 0.3389, 0.5], ["Se", "4i", 0.2525, 0, 0.2486], ["Se", "8j", 0.2484, 0.1678, 0.7456]], "relaxed_in": "r²SCAN", "starting_structure": "a calculated one from the Alexandria database"}, "values": {"mean_charges_e": {"Sc": 1.71, "Hf": 1.98, "Se": -1.23}, "mean_basin_volumes_Å3": {"Sc": 10.9, "Hf": 13.7, "Se": 30.7}}, "ground_state": {"method": "r²SCAN", "program": "our DFT code", "energy_above_hull_meV_per_atom": 46, "magnetic_order": "none"}, "run_times": {"this_property": ["Our DFT code, r²SCAN single point with Bader charges (10 atoms, 448 k-points): 23 s on 16 vCPUs (AMD EPYC)."]}}